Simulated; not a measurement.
{"property": "capture of carriers at a defect's level", "host": "4H-SiC", "formula": "SiC", "space_group": "P6_3mc", "defect": "Os on a site of Si", "symbol": "Os_Si", "level": "(+1/0)", "lies_on": "the quasi-cubic site of Si", "series": ["Capture at the levels of Os_Si in 4H-SiC", "Capture at the (+1/0) level of Os_Si in 4H-SiC, alone and with a neighbouring defect", "Capture at the (+1/0) level of defects on a site of Si in 4H-SiC", "Capture at the (+1/0) level of Os on a group-IV site, in several hosts"], "method": "Every value is calculated by DFT, and not measured, in our plane-wave PAW DFT code. Each is under its method's name: the screened hybrid HSE06; DD-r²SCAN, which is r²SCAN with a share of 1/ε∞ = 0.151 of unscreened exact exchange; the middle-range hybrid HISS; or plain r²SCAN, whose gap is too narrow. The cell has 160 sites, on r²SCAN's lattice, with a shifted 2×2×2 k-mesh and smooth cutoffs centred on 390 eV (HSE06 and HISS) and 540 eV (DD-r²SCAN and r²SCAN). Each charge's start came from a search of many sites, shapes and spins in r²SCAN and HSE06. HSE06 relaxed those starts. To find two states that a downhill path joins, one charge's structure is then given the other charge and relaxed. Each method relaxed both states at those spins, and followed each along the line through the minima, with closed shells kept unpolarised. Lower electronic states were searched for at both minima's structures, and not at the other points. The points take a looser SCF tolerance than the default, which moved a test's energy by under 0.2 meV. Where the carrier leaves its orbital on the defect, the difference of the two curves is extended as a straight line. Levels have Kumagai and Oba's correction (Phys. Rev. B 89, 195205), and count from that method's own band edges. The ions beyond the cell are added, as a second vibration that a point charge displaces, to the relaxation energies, Huang–Rhys factors, light, barriers and cross-sections. Cross-sections follow Alkauskas, Yan and Van de Walle (Phys. Rev. B 90, 075202), on each method's anharmonic curves. All take HSE06's electron–phonon coupling with the bands within 26 meV of the edge, uncorrected for the cell's charge, and a point charge's Sommerfeld factor at HSE06's harmonic mean mass. That analysis is by our own code. There is no spin–orbit coupling, dispersion term, vibrational entropy or narrowing of the gap by vibrations.", "lab_check": {"result": "This kind missed most of the marks that were set before it was compared with measurements. Only its levels passed. The figures are HSE06's, mostly for Si, Ge and GaN, and no gate oxide or silicon nitride was checked.", "levels": "Passed in HSE06 and DD-r²SCAN, and missed in the other two. 55 of 57 were found, and missed by 0.13 eV on average (10% of the gap), and by up to 0.67. DD-r²SCAN's missed by 0.13, HISS's by 0.18 and r²SCAN's by 0.28. Differences within a host missed by 0.14 eV, which is 90% of their mean size, though those over 0.2 eV had the right sign in 93% of pairs. The only three in oxides (Ga₂O₃ and ZnO) were all about 0.4 eV too shallow (34 to 71% of their depth). HSE06's gaps of GaN and AlN are 8% too narrow, and the other hybrids' 5 to 16% too wide. Oxides' gaps may be further off.", "relaxation_energies": "Missed. 20 were too large by 0.17 eV on average (53% of the measured mean), as an offset and not a factor, and the other hybrids' were larger still. In GaN about 0.07 eV of that comes from how the measured ones are defined. Changes within a host were good to 28%, and those over 0.1 eV had the right sign in 96% of pairs. Ten phonon energies were 37% too low, largely as they leave out the ions beyond the cell.", "light": "Missed. All 16 energies were too low, by 0.45 eV on average (17%; DD-r²SCAN's missed by 12% and HISS's by 11%) and by up to 1.3 in ZnO, though changes over 0.2 eV within a host all had the right sign. Ten widths in GaN were within 11% on average, but their order was unreliable.", "cross_sections": "Missed badly. 30 of 44 got a value. The 16 that release under three times their relaxation energy were off by a median factor of 10, and by up to 10⁵. The other 14 were off by a median factor of about 6,000, and by up to 10¹⁰ or more, nearly all too low, as were all 7 at attractive centres.", "barriers": "Missed. The cross-sections' own had a value for only 11, which missed by 0.02 eV on average, or as much as their size. Of the 16 classical barriers on the curves, 8 were under 0.1 eV, and the rest were 0.12 to 2.3 eV. So a high barrier or a small cross-section here doesn't show that the real capture is slow."}, "known_error": "A random sample, of 69 levels of 25 defects, was repeated in HSE06 in a cell about twice as large, at one k-point. In gaps over 2 eV the levels moved by 0.3% of the gap on average, the relaxation energies by 1.5% of their mean and the barriers by 5% of theirs. In narrower gaps those were 1.3%, 7% and 27%, the last mostly in a few cases. Cross-sections typically moved under twofold, but at worst by over 10⁵ (in Ge). By the later, fuller set of those repeats, about one in nine distances between the minima, and one in seven Huang–Rhys factors, moved by 10% or more. Searching 26 crossings in all coordinates changed their barriers by about 20% of their mean, and lowered 5 by over 0.1 eV. In a small cell, VASP's HSE06 repeated 172 sums of the two relaxation energies to 0.3% of their mean in the wider gaps, and to 0.5% in the narrower. In one more it ended in another electronic state, and was 55% higher. A barrier that rests on an extended curve is rough. Searching 47 defects again, with three times the random moves, found a state that was over 0.1 eV lower at 5 of their 154 stable charges (3%), all in oxides.", "definitions": "Q is the mass-weighted distance along the straight line from the higher charge's minimum (x = 0) to the lower's (x = 1). A charge's relaxation energy is its energy at the other's structure above its own minimum. Its phonon energy is from the cell's curvature along Q about that minimum, and its Huang–Rhys factor counts the phonons in its relaxation. A barrier on the curves is the least classical energy at which the two states meet, with the carrier at its band's edge. Tunnelling or a crossing off the line can make a real activation energy far lower, and a repulsive centre's field adds to it. Marcus's is (released − λ)²/4λ, for the mean relaxation energy λ, where the two are within twofold. A capture is inverted if it releases more than the final charge's relaxation energy. Light's energies are vertical ones, between the level and that band's edge. They're given where they lie in the gap and both charges keep the carrier on the defect, and don't show that it glows. A width is at half height, for a Gaussian. It takes one vibration along the line for all those in the cell, and so is narrower than they would give wherever soft and stiff ones both take part. A cross-section is for direct capture by many phonons alone, into one final structure, and is the coefficient over √(3kT/m), with the density-of-states mass. It leaves out capture through excited or hydrogen-like states, other vibrations, Auger capture and light, so a real one can be far larger. The carrier is taken to be in its band, though many oxides trap holes by themselves. A host's atom between the sites, with an empty site beside it, has sometimes just swung aside by about 1 Å, with its bonds whole. A small v is a vacancy.", "notes_with_values_in_HSE06_unless_they_name_another_method": ["Some of these results are doubtful; see the notes after them."], "band_gap_eV": {"HSE06": 3.14, "DD-r²SCAN": 3.5, "HISS": 3.68, "r²SCAN": 2.61}, "level_above_valence_band_eV": {"HSE06": 1.11, "DD-r²SCAN": 1.27, "HISS": 1.33, "r²SCAN": 0.83}, "distance_between_the_minima_u½Å": {"HSE06": 0.55, "DD-r²SCAN": 0.53, "HISS": 0.55, "r²SCAN": 0.51}, "longest_move_of_an_atom_Å": {"HSE06": 0.04, "DD-r²SCAN": 0.04, "HISS": 0.04, "r²SCAN": 0.03}, "part_of_each_relaxation_energy_from_ions_beyond_the_cell_eV": 0.09, "states": [{"charge": 1, "net_spin_μB": 1, "structure_in_HSE06": "One Os lies on a 4-fold site of Si, with 4 C at 1.95 to 1.98 Å.", "relaxation_energy_eV": {"HSE06": 0.24, "DD-r²SCAN": 0.25, "HISS": 0.27, "r²SCAN": 0.23}, "phonon_energy_meV": {"HSE06": 66, "DD-r²SCAN": 68, "HISS": 70, "r²SCAN": 66}, "Huang_Rhys_factor": {"HSE06": 3.1, "DD-r²SCAN": 3.1, "HISS": 3.3, "r²SCAN": 2.8}}, {"charge": 0, "net_spin_μB": 0, "structure_in_HSE06": "One Os lies on a 4-fold site of Si, with 4 C at 1.98 to 2.01 Å.", "relaxation_energy_eV": {"HSE06": 0.24, "DD-r²SCAN": 0.25, "HISS": 0.27, "r²SCAN": 0.23}, "phonon_energy_meV": {"HSE06": 66, "DD-r²SCAN": 68, "HISS": 70, "r²SCAN": 66}, "Huang_Rhys_factor": {"HSE06": 3.1, "DD-r²SCAN": 3.0, "HISS": 3.3, "r²SCAN": 2.8}}], "electron_capture": {"reaction": "Os_Si(+1) + e⁻ → Os_Si(0)", "centre": "attractive", "energy_released_eV": {"HSE06": 2.03, "DD-r²SCAN": 2.24, "HISS": 2.35, "r²SCAN": 1.78}, "barrier_on_the_curves_eV": {"HSE06": "over 2.5", "DD-r²SCAN": "over 2.5", "HISS": "over 2.5", "r²SCAN": "over 2.5"}, "Marcus's_barrier_eV": {"HSE06": "over 2.5", "DD-r²SCAN": "over 2.5", "HISS": "over 2.5", "r²SCAN": "over 2.5"}, "emitted_light_eV": {"HSE06": 1.79, "DD-r²SCAN": 1.99, "HISS": 2.08, "r²SCAN": 1.55}, "its_width_at_0_K_eV": {"HSE06": 0.34, "DD-r²SCAN": 0.34, "HISS": 0.36, "r²SCAN": 0.33}, "absorbed_light_that_frees_the_carrier_eV": {"HSE06": 2.28, "DD-r²SCAN": 2.48, "HISS": 2.62, "r²SCAN": 2.01}, "doubts_on_the_cross_section": "In HSE06 the capture releases over three times its relaxation energy, where one vibration gives far too little, and other routes usually take over. An attractive centre often captures much faster through its hydrogen-like states.", "direct_multiphonon_cross_section_at_300_K_cm²": {"HSE06": "under 1e-24", "DD-r²SCAN": "under 1e-24", "HISS": "under 1e-24", "r²SCAN": 1.1e-24}, "in_HSE06": {"coupling_eV_per_u½Å": 0.019, "coupling_taken_at": "Os_Si(0)", "Sommerfeld_factor_at_300_K": 9.5}}, "hole_capture": {"reaction": "Os_Si(0) + h⁺ → Os_Si(+1)", "centre": "neutral", "energy_released_eV": {"HSE06": 1.11, "DD-r²SCAN": 1.27, "HISS": 1.33, "r²SCAN": 0.83}, "barrier_rests_on_an_extended_curve_in": "HSE06, DD-r²SCAN, HISS and r²SCAN", "Marcus's_barrier_eV": {"HSE06": 0.77, "DD-r²SCAN": 1.06, "HISS": 1.06, "r²SCAN": 0.4}, "emitted_light_eV": {"HSE06": 0.87, "DD-r²SCAN": 1.02, "HISS": 1.06, "r²SCAN": 0.6}, "its_width_at_0_K_eV": {"HSE06": 0.34, "DD-r²SCAN": 0.35, "HISS": 0.36, "r²SCAN": 0.33}, "absorbed_light_that_frees_the_carrier_eV": {"HSE06": 1.35, "DD-r²SCAN": 1.51, "HISS": 1.6, "r²SCAN": 1.05}, "doubts_on_the_cross_section": "In HSE06 the capture releases over three times its relaxation energy, where one vibration gives far too little, and other routes usually take over.", "direct_multiphonon_cross_section_at_300_K_cm²": {"HSE06": 2.9e-20, "DD-r²SCAN": 2.7e-21, "HISS": 2.2e-21, "r²SCAN": 9.8e-19}, "its_range_among_the_hybrids_in_decades": 1.1, "in_HSE06": {"coupling_eV_per_u½Å": 0.0074, "coupling_taken_at": "Os_Si(+1)", "Sommerfeld_factor_at_300_K": 1.0, "coefficient_at_300_K_cm³_per_s": 2.6e-13, "cross_section_cm²": {"150 K": 2.9e-20, "450 K": 4.3e-20}, "its_activation_energy_near_300_K_eV": 0.01}}, "agreement_between_methods": {"the_level_lies": {"in the gap's lower half": "HSE06, DD-r²SCAN, HISS and r²SCAN"}, "the_lower_barrier_on_the_curves_is": {"the hole's": "HSE06, DD-r²SCAN, HISS and r²SCAN"}, "the_electron's_capture_is": {"inverted": "HSE06, DD-r²SCAN, HISS and r²SCAN"}, "the_hole's_capture_is": {"inverted": "HSE06, DD-r²SCAN, HISS and r²SCAN"}, "range_of_λ_among_the_hybrids_as_percent_of_its_mean": 9}, "atoms_in_HSE06": {"orbital_that_takes_the_carrier": "By Löwdin's projections at x = 0.5 and one k-point, which can make like atoms differ, it has 65% on Os1 (mostly d), and 2% on the half of the atoms that is furthest from the defect.", "bonds_and_near_distances_that_change_most_Å_from_+1_to_0": ["Si1–C1 1.921 → 1.882", "Si4–C4 1.918 → 1.881", "C4–Os1 1.975 → 2.011", "C2–Si2 1.910 → 1.875", "C3–Si3 1.911 → 1.876", "C1–Os1 1.955 → 1.984"], "columns": "atom | place at x = 0, in Å from the defect's middle | move to x = 1, in Å | moments at x = 0 and 1, in μB | Bader charges likewise", "nearest_atoms": ["Os1 | 0.00 0.00 0.00 | 0.00 -0.01 -0.01 | 0.65 0.00 | 1.04 0.88", "C1 | 0.01 1.86 -0.59 | 0.00 0.02 -0.03 | 0.03 0.00 | -2.24 -2.35", "C2 | -1.60 -0.95 -0.61 | -0.04 0.00 0.00 | 0.03 0.00 | -2.25 -2.35", "C3 | 1.60 -0.95 -0.62 | 0.04 0.00 0.00 | 0.03 0.00 | -2.25 -2.35", "C4 | 0.00 0.01 1.98 | 0.00 -0.02 0.02 | 0.03 0.00 | -2.25 -2.36", "Si1 | 0.00 1.79 -2.51 | 0.00 0.01 0.01 | 0.03 0.00 | 2.85 2.85", "Si2 | -3.11 0.00 0.06 | 0.00 -0.01 0.00 | 0.02 0.00 | 2.85 2.85", "Si3 | 3.12 0.00 0.06 | 0.00 -0.01 0.00 | 0.02 0.00 | 2.85 2.85", "Si4 | 0.00 -1.81 2.57 | 0.00 0.01 0.01 | 0.02 0.00 | 2.84 2.84"]}, "curves_in_HSE06": {"columns": "x | Q in u½Å | the cell's energy in eV above its own minimum, of Os_Si(+1) | of Os_Si(0). Brackets mark a point that the curve leaves out, as one charge's electrons are changing their state there or before it, and a dash one that wasn't obtained.", "points": ["-4.14 | -2.27 | 2.598 | 3.843", "-3.03 | -1.66 | 1.398 | 2.394", "-1.97 | -1.08 | 0.598 | 1.324", "-0.95 | -0.52 | 0.139 | 0.577", "0.00 | 0.00 | 0.000 | 0.154", "0.25 | 0.14 | 0.010 | 0.087", "0.50 | 0.27 | 0.039 | 0.039", "0.75 | 0.41 | 0.088 | 0.010", "1.00 | 0.55 | 0.156 | 0.000", "2.94 | 1.61 | – | 0.606", "3.93 | 2.16 | – | 1.406", "4.96 | 2.72 | – | 2.607"]}, "host_crystal": {"primitive_cell_Å": ["3.0779 0.0000 0.0000", "-1.5390 2.6655 0.0000", "0.0000 0.0000 10.0772"], "supercell_matrix": [[0, 4, 0], [2, -1, -1], [-5, -2, 0]], "nearest_image_Å": 12.3, "means_over_directions_in_r²SCAN": {"optical_permittivity": 6.64, "static_permittivity": 10.0, "mean_longitudinal_optical_phonon_meV": 121}, "masses_of_one_band_and_valley_in_HSE06": {"electron": {"density_of_states": 0.35, "harmonic_mean": 0.34}, "hole": {"density_of_states": 1.6, "harmonic_mean": 0.68}}}, "notes_on_the_results": {"notes_with_values_in_HSE06_unless_they_name_another_method": ["This Os_Si(0) lies 0.04 eV above the lowest that was found at that charge, which lies on the hexagonal site of Si."]}, "run_times": ["HSE06 relaxation and search for lower electronic states in our DFT code, 3 runs (160 atoms): 22 to 48 s each on one H100.", "HSE06 in our DFT code: both charges' relaxations, the points of both curves, and the searches for lower electronic states (160 atoms): 243 s on one H100.", "HSE06 relaxation of the perfect supercell, and band edges in the primitive cell, in our DFT code (160 atoms): 12 s on one H200.", "HSE06 electron–phonon couplings with the band edges in our DFT code (160 atoms): 125 s on one H100.", "DD-r²SCAN in our DFT code: both charges' relaxations, the points of both curves, and the searches for lower electronic states (160 atoms): 396 s on one H100.", "DD-r²SCAN relaxation of the perfect supercell, and band edges in the primitive cell, in our DFT code (160 atoms): 22 s on one H200.", "HISS in our DFT code: both charges' relaxations, the points of both curves, and the searches for lower electronic states (160 atoms): 290 s on one H100.", "HISS relaxation of the perfect supercell, and band edges in the primitive cell, in our DFT code (160 atoms): 33 s on one H200.", "r²SCAN in our DFT code: both charges' relaxations, the points of both curves, and the searches for lower electronic states (160 atoms): 1,812 s on 32 vCPUs (Intel Xeon).", "r²SCAN relaxation of the perfect supercell, and band edges in the primitive cell, in our DFT code (160 atoms): 27 s on 32 vCPUs (AMD EPYC)."]}